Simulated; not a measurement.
{"formula": "Cr2Ga0.25Ge0.75C", "space_group": "P6_3/mmc", "property": "random alloy", "of": {"alloy": "Cr2Ga1-xGexC", "x": 0.75}, "method": {"name": "r²SCAN on a special quasirandom cell of 64 atoms, at 0 K and without the entropy of mixing", "program": "The DFT code, and icet 4.0 for the arrangement", "known_error": "We have no test on such alloys, and in our tests on eight alloys of two metals, the mixing energy missed the measured or fitted one by 17 meV per atom on average, and by 48 in Cu–Au."}, "notes": ["In our tests on metals, r²SCAN made strong magnets' moments 14% too large on average, and gave moments to many that have no magnetic order, which can also shift a mixing energy.", "The cell holds only 4 Ga atoms, so it is a rough stand-in for a random alloy.", "The distances are means over each shared site's 12 nearest atoms.", "r²SCAN puts the magnetic metals Cr, Fe and Co too low in energy beside many of their compounds, so one that has been made can seem unstable, most of all where that element is among its competing phases. In our tests, the formation energies of CoSb, Co₂P, Zr₂Co, HfCo₂, FeGe, FeSi and Cr₃Si lay about 0.1 to 0.2 eV per atom above measured ones, but those of Pt's alloys with Cr or Fe (CrPt₃, FePt, FePt₃ and Fe₃Pt) lay about as far below."], "structure": {"cell": {"a": 3.005, "c": 12.137}, "sites": [["Cr", "4f", "1/3", "2/3", 0.5849], [{"Ga": 0.25, "Ge": 0.75}, "2c", "1/3", "2/3", 0.25], ["C", "2a", 0, 0, 0]], "relaxed_in": "r²SCAN", "starting_structure": "one between the relaxed Cr2GaC and Cr2GeC, both begun in the structure of Cr2GaC, which is a calculated one from the Materials Project"}, "values": {"mixing_energy_meV_per_atom": -0.9, "interaction_parameter_eV_per_shared_site": -0.019, "formation_energy_eV_per_atom": -0.059, "net_spin_moment_μB_per_atom": null, "mean_sizes_of_spin_moments_in_atomic_spheres_μB": {"Cr": 1.89, "Ge": 0.1, "Ga": 0.08}, "density_g_per_cm3": 6.58, "volume_Å3_per_atom": 11.86, "volume_above_vegards_law_percent": -0.4, "mean_nearest_neighbour_distances_Å": {"Cr–Ga": 2.66, "Cr–Ge": 2.65, "Ga–Ga": 2.96, "Ga–Ge": 2.99, "Ge–Ge": 3.02}}, "ground_state": {"method": "r²SCAN", "program": "dft", "energy_above_hull_meV_per_atom": 0}, "notes_on_the_results": {"notes": ["The mixing energy takes the end members on the cell's own k-points, and would be −0.8 meV per atom with them on their usual meshes. In our tests on small cells of metals, the k-points left errors of up to 4 meV per atom in the mixing energy.", "The cell's spins were started in the antiferromagnetic order that was found for Cr2GeC. No other start was tried, so a lower state may exist, and a real alloy's spins may be disordered. The mixing energy is taken from each end member's own lowest state, which for Cr2GaC is antiferromagnetic.", "The cell's net moment of 0.02 μB per atom doesn't count as a value, since it depends on how this one arrangement shares the atoms between the two directions of spin.", "The structure is the supercell's average, in Cr2GaC's symmetry, and the atoms lie up to 0.08 Å from its sites. A learned potential took the relaxation's first steps, and DFT finished it.", "The formation energy is relative to antiferromagnetic bcc Cr, diamond Ge, α-Ga and graphite."]}, "run_times": {"this_property": ["r²SCAN single point, 17 runs (8 atoms): from 6 s (128 k-points, spin-polarised) to 20 s (1,156 k-points, spin-polarised) on 4 vCPUs (AMD EPYC), summing to 3.7 min.", "r²SCAN single point, 5 runs (16 atoms, spin-polarised, light settings): from 6 s (294 k-points) to 20 s (392 k-points) on 16 vCPUs (AMD EPYC), summing to 61 s.", "r²SCAN relaxation (8 atoms, 507 k-points, spin-polarised, 9 steps): 27 s on 4 vCPUs (Intel Xeon 6975P-C).", "r²SCAN relaxation, 6 runs (spin-polarised): from 11 s (8 atoms, 507 k-points, 5 steps) to 26 s (16 atoms, 216 k-points, 7 steps) on 16 vCPUs (AMD EPYC), summing to 92 s.", "r²SCAN relaxation, with its SCF unconverged, 2 runs (8 atoms, 507 k-points, spin-polarised): 39 to 58 s each on 16 vCPUs (AMD EPYC).", "r²SCAN relaxation, 2 runs (8 atoms, 507 k-points, spin-polarised): 70 s (5 steps) and 3.0 min (6 steps) on 16 vCPUs (AMD EPYC).", "r²SCAN single point with band energies (8 atoms, 1,156 k-points, bands at 216 k-points, spin-polarised): 17 s on 16 vCPUs (AMD EPYC).", "The learned potential PET-OMat, first guess at the structure, which DFT may not use (8 atoms): 13 s on 4 vCPUs (Intel Xeon).", "r²SCAN single point, 21 runs (8 atoms): from 5 s (676 k-points, light settings) to 24 s (1,156 k-points, spin-polarised) on 4 vCPUs, summing to 4.1 min.", "r²SCAN single point, 11 runs (spin-polarised): from 11 s (16 atoms, 392 k-points, light settings) to 6.1 min (64 atoms, 140 k-points) on 16 vCPUs (AMD EPYC), summing to 9.2 min.", "r²SCAN relaxation, 13 runs (spin-polarised): from 9 s (8 atoms, 676 k-points, 6 steps) to 7.3 min (64 atoms, 75 k-points, 5 steps) on 16 vCPUs, summing to 12 min.", "r²SCAN single point with band energies (8 atoms, 1,024 k-points, bands at 216 k-points, spin-polarised): 14 s on 16 vCPUs (AMD EPYC).", "The learned potential PET-OMat, relaxations of the shaken end members, with the choice of their supercell (64 atoms): 16 s on 4 vCPUs (Intel Xeon).", "icet and the learned potential PET-OMat, search for a special quasirandom structure, and its relaxation to start DFT from (64 atoms): 17 s on 4 vCPUs (Intel Xeon).", "Together these used 8.5 vCPU-hours.", "Its runs, timed or not, include those on its pure end members."]}}